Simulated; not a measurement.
{"formula": "NiO2", "space_group": "P-3m1", "property": "Seebeck coefficient against doping and temperature", "of": {"carriers": "holes"}, "method": {"name": "Boltzmann equation at a constant relaxation time, on r²SCAN+U's bands with spin–orbit coupling and without rVV10", "program": "The DFT code and BoltzTraP2 26.3.1", "known_error": "In our only tests with gaps over 1 eV in r²SCAN, on three oxides and TiCoSb, whose gaps reach 2.2 eV, it fell short of all 14 measured coefficients, typically by a third."}, "notes": ["BoltzTraP2 interpolated the bands from 733 k-points that symmetry leaves distinct, and misses further points near the edges by about 1 meV.", "Each mass is that of one parabolic band with as many holes and the same conductivity or Seebeck coefficient. Those are of the holes alone, and count the undoped crystal's own among them.", "The values without an axis are for grains of all orientations side by side.", "While one sign of carrier conducts, the coefficient depends on how the relaxation time changes with energy, and not on its length. The second set of values has scattering in proportion to the density of states, which in doped crystals missed measurements by more, nearly always falling short, and sometimes had the wrong sign.", "Doping only moves the Fermi level in the static crystal's bands, which is crude at 10²¹ per cm³. Phonon drag and polarons are left out, and whether the crystal can be so doped or so heated isn't calculated.", "The remaining notes are on the crystal's structure and ground state.", "In a compound of low-spin Fe, Co or Ni without moments, the gap in r²SCAN+U+rVV10 can be too wide as well as too narrow."], "caution": "Some of these results are doubtful; see the notes after them.", "values": {"net_doping_per_cm3": [1e+18, 1e+19, 1e+20, 1e+21], "seebeck_coefficient_microvolt_per_K": {"300 K": [777, 579, 381, 186], "600 K": [848, 650, 452, 255], "900 K": [816, 688, 490, 292]}, "seebeck_coefficient_with_scattering_by_density_of_states_microvolt_per_K": {"300 K": [758, 560, 362, 168], "600 K": [837, 638, 440, 246], "900 K": [687, 689, 493, 297]}, "seebeck_coefficient_by_axis_microvolt_per_K": {"a": {"300 K": [781, 583, 385, 190], "600 K": [856, 658, 460, 264], "900 K": [822, 696, 498, 301]}, "c": {"300 K": [769, 571, 373, 176], "600 K": [828, 630, 431, 233], "900 K": [800, 664, 466, 268]}}, "conductivity_over_relaxation_time_1e18_per_ohm_m_s": {"300 K": [0.01, 0.1, 1.0, 10], "600 K": [0.0095, 0.095, 0.95, 9.4], "900 K": [0.0095, 0.091, 0.91, 9.0]}, "conductivity_over_relaxation_time_by_axis_1e18_per_ohm_m_s": {"a": {"300 K": [0.01, 0.1, 1.0, 10], "600 K": [0.01, 0.1, 1.0, 10], "900 K": [0.011, 0.1, 1.0, 10]}, "c": {"300 K": [0.01, 0.1, 1.0, 9.8], "600 K": [0.0084, 0.084, 0.84, 8.1], "900 K": [0.0075, 0.072, 0.72, 7.0]}}, "undoped_seebeck_coefficient_microvolt_per_K": {"900 K": -404}, "undoped_seebeck_coefficient_with_scattering_by_density_of_states_microvolt_per_K": {"900 K": -691}, "undoped_seebeck_coefficient_by_axis_microvolt_per_K": {"a": {"900 K": -416}, "c": {"900 K": -365}}, "undoped_conductivity_over_relaxation_time_1e18_per_ohm_m_s": {"900 K": 0.0038}, "undoped_conductivity_over_relaxation_time_by_axis_1e18_per_ohm_m_s": {"a": {"900 K": 0.0043}, "c": {"900 K": 0.0028}}, "undoped_carriers_of_each_sign_per_cm3": {"900 K": 1.2e+17}, "fermi_level_below_the_valence_band_top_eV": {"300 K": [-0.18, -0.12, -0.06, 0.01], "600 K": [-0.4, -0.28, -0.16, -0.03], "900 K": [-0.64, -0.46, -0.28, -0.09]}, "conductivity_mass_in_electron_masses": {"300 K": [2.7, 2.7, 2.7, 2.8], "600 K": [3.0, 3.0, 3.0, 3.0], "900 K": [3.1, 3.1, 3.1, 3.1]}, "seebeck_mass_in_electron_masses": {"300 K": [9.0, 9.0, 9.0, 8.5], "600 K": [7.8, 7.8, 7.8, 7.6], "900 K": [7.0, 7.0, 7.0, 6.9]}, "highest_power_factor_over_relaxation_time_1e10_W_per_m_K2_s": {"300 K": 35, "600 K": 61, "900 K": 77}, "doping_at_that_power_factor_per_cm3": {"300 K": 1e+21, "600 K": 1e+21, "900 K": 1e+21}, "seebeck_coefficient_at_that_power_factor_microvolt_per_K": {"300 K": 186, "600 K": 255, "900 K": 292}, "gap_of_these_bands_eV": 1.5}, "structure": {"cell": {"a": 2.77, "c": 4.35}, "sites": [["Ni", "1a", 0, 0, 0], ["O", "2d", "1/3", "2/3", 0.2171]], "relaxed_in": "r²SCAN+U+rVV10 (U = 2.4 eV on Ni)", "starting_structure": "a guess, made by putting other elements into another crystal's structure, and relaxing or resizing it with learned potentials"}, "ground_state": {"method": "r²SCAN+U+rVV10", "program": "dft", "energy_above_hull_meV_per_atom": 156, "magnetic_order": "none"}, "notes_on_the_results": {"notes": ["The undoped crystal's own electrons and holes change the coefficient by 10 μV/K or more up to 10¹⁸ per cm³ at 900 K, and the second set's often at heavier doping and lower temperature too. Those values hang on the gap, and on giving electrons and holes the same relaxation time. HSE06 gives these bands a gap of 2.48 eV.", "The bands have a gap of 1.50 eV, against a gap of 1.50 eV without spin–orbit coupling.", "Within 0.3 eV of their top, the valence bands have maxima at a point near k = (0, 0.18, 0.11) (one valley). Here k is in the reciprocal axes of the conventional cell. Valleys with a barrier of under 15 meV between them count as one.", "The undoped values hang on the gap, and the coefficient above all on the assumption that electrons and holes have the same relaxation time. At 300 and 600 K the gap is too wide for the sums to give them.", "The highest power factor is sought among the dopings of 10¹⁷ to 10²¹ per cm³ that give the coefficient the carriers' own sign, and leave the Fermi level within 0.5 eV of the gap. At 300, 600 and 900 K it is still rising at one of those limits.", "The remaining notes are on the crystal's structure and ground state.", "The crystal's relaxation began in space group C2/m with 3 atoms in the primitive cell, and ended within 0.03 Å of the higher symmetry of space group P-3m1."]}, "run_times": {"this_property": ["r²SCAN+U single point, 2 runs (3 atoms): 5 s (320 k-points) and 7 s (1,280 k-points) on 4 vCPUs (AMD EPYC).", "r²SCAN+U single point with band energies, 3 runs (3 atoms, 1,280 k-points): from 7 s (bands at 87 k-points) to 9 s (bands at 518 k-points) on 4 vCPUs (AMD EPYC), summing to 23 s.", "r²SCAN+U+SOC single point with band energies, 3 runs (3 atoms, 320 k-points): from 10 s (bands at 117 k-points) to 16 s (bands at 349 k-points) on 4 vCPUs (AMD EPYC), summing to 38 s.", "BoltzTraP2, band interpolation and Boltzmann transport (3 atoms, 6 bands, 733 irreducible k-points): 44 s on 4 vCPUs (AMD EPYC).", "BoltzTraP2, band interpolation and search for valleys (3 atoms, 6 bands, 733 irreducible k-points): 29 s on 4 vCPUs (AMD EPYC).", "Together these used 9.7 vCPU-minutes."]}}